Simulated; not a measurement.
{"material": "monolayer ZrNCl on W(100)", "family": "contacts to monolayer semiconductors", "design": {"channel": "ZrNCl", "contact": "W", "face": "(100)"}, "system": "monolayer ZrNCl on W(100)", "channel": "ZrNCl", "contact": "W", "contact_structure": "bcc", "contact_face": "(100)", "method": "One unstrained sheet on a slab of the contact, relaxed in r²SCAN+rVV10 by our DFT code, with 0.1 eV of Gaussian smearing, from a structure that the learned potential PET-MAD had chosen and relaxed. The free sheet's HSE06 band edges, with spin–orbit shifts from r²SCAN in VASP, are placed by the electrostatic potential at the sheet's innermost atoms. The values are the cells' weighted mean.", "check_against_measurements": {"summary": "Against published spectra of 18 monolayers on clean conductors (such as those of Bruix et al.), hole barriers were 0.20 eV off (root mean square, and 0.64 at worst), and the change from one channel to another 0.13 eV off, while three monolayer transistors' electron barriers (Xing et al. and Liu et al.) were 0.16 to 0.63 eV under the calculated ones. The change from one contact to another is much less sure: in those spectra it was 0.23 eV off, no better than predicting no change (0.20), and in devices, mostly of thicker flakes that were calculated as one sheet, it was 0.34 eV off against 0.42, a gain that rests on one laboratory's series, with only 5 of 14 large calculated changes measured at half their size or more. One more measured contact gave no result, as its relaxation didn't settle. A later comparison, with one spectrum each of MoSSe, WSSe, PtTe₂, phosphorene, arsenene and PbI₂ (such as that of Sakano et al.), was worse: their hole barriers were 0.38 eV off (0.73 for phosphorene), and a change of channel 0.41 eV, against 0.73 for predicting none. Beyond those, only the dichalcogenides of Mo and W, PtSe₂, InSe and GaSe were compared. The other properties, the metallic compounds and most of the other contacts weren't.", "properties": {"electron barrier": {"bar": "missed, with an error of 0.23 eV in a change of contact in spectra, against 0.20 for predicting no change, though it met the bar in devices and, over all the spectra, for a change of channel", "least_change_taken_as_resolved": "0.45 eV"}, "hole barrier": {"bar": "missed, with an error of 0.23 eV in a change of contact in spectra, against 0.20 for predicting no change, though it met the bar in devices and, over all the spectra, for a change of channel", "least_change_taken_as_resolved": "0.45 eV"}}, "failed": {"a barrier's change between two contacts, against spectra": "an error in a change of 0.23 eV, against a bar of 0.40 and 0.20 for predicting no change, though it beat that against devices"}}, "limits": "This is an ideal, clean and static contact to an undoped sheet, unlike a metal that is evaporated straight onto one. The free sheet's edges are moved rigidly, which leaves out the contact's screening of the gap and the mixing of their states. Barriers read from transistors can be far lower. Only pure Fe, Co and Ni have spin, and no charge density wave is looked for, though a contact's free top layer can relax into one. The sheet can shift one thin slab's work function by up to about 0.3 eV.", "caution": "Some of these results are doubtful; see the notes after them.", "definitions": "The electron barrier is the sheet's conduction edge less the Fermi level, and the hole barrier the Fermi level less its valence edge. The spacing is between the two facing planes of atoms. The work of separation parts the two without letting either relax.", "free_sheet": {"structure": "β", "lattice_A": [3.604, 3.604], "ionisation_energy_eV": 7.379, "electron_affinity_eV": 4.498}, "values": {"electron_barrier_eV": -0.188, "hole_barrier_eV": 3.069, "work_function_of_slab_underside_eV": 4.225, "vacuum_level_change_on_adding_sheet_eV": 0.26, "rigid_work_of_separation_J_per_m2": 1.247, "spacing_between_outer_planes_A": 2.469}, "cells": [{"contact_thickness": "6 planes", "contact_strains": [-0.0025, -0.0128], "area_A2": 78.73, "weight": 0.5, "values": {"electron_barrier_eV": -0.172, "hole_barrier_eV": 3.053, "work_function_of_slab_underside_eV": 4.235, "vacuum_level_change_on_adding_sheet_eV": 0.263, "rigid_work_of_separation_J_per_m2": 1.245, "spacing_between_outer_planes_A": 2.471}, "largest_force_eV_per_A": 0.028, "structure_from_learned_potential": {"cell_A": [[0.0, 6.242, 0.0], [-12.613, -3.121, 0.0], [0.0, 0.0, 30.553]], "symbols": ["Zr", "Zr", "N", "N", "Cl", "Cl", "Zr", "Zr", "N", "N", "Cl", "Cl", "Zr", "Zr", "N", "N", "Cl", "Cl", "Zr", "Zr", "N", "N", "Cl", "Cl", "Zr", "Zr", "N", "N", "Cl", "Cl", "Zr", "Zr", "N", "N", "Cl", "Cl", "Zr", "Zr", "N", "N", "Cl", "Cl", "W", "W", "W", "W", "W", "W", "W", "W", "W", "W", "W", "W", "W", "W", "W", "W", "W", "W", "W", "W", "W", "W", "W", "W", "W", "W", "W", "W", "W", "W", "W", "W", "W", "W", "W", "W", "W", "W", "W", "W", "W", "W", "W", "W", "W", "W", "W", "W"], "positions_A": [[-11.236, 4.136, 21.754], [-9.437, 5.166, 19.174], [-11.237, 4.144, 19.536], [-9.436, 5.173, 21.295], [-11.24, 6.218, 23.551], [-11.249, 6.256, 17.094], [-7.632, 4.136, 21.755], [-5.836, 5.172, 19.17], [-7.635, 4.143, 19.537], [-5.833, 5.176, 21.294], [-7.639, 6.218, 23.552], [-7.616, 6.254, 17.109], [-9.435, 7.256, 21.746], [-7.633, 8.298, 19.156], [-9.436, 7.24, 19.505], [-7.637, 8.294, 21.281], [-9.44, 9.331, 23.551], [-9.44, 9.355, 17.271], [-4.029, 4.136, 21.753], [-2.234, 5.175, 19.164], [-4.037, 4.137, 19.535], [-2.226, 5.172, 21.288], [-4.033, 6.214, 23.553], [-3.967, 6.234, 17.214], [-5.833, 7.257, 21.749], [-4.026, 8.297, 19.165], [-5.831, 7.249, 19.516], [-4.032, 8.294, 21.29], [-5.84, 9.332, 23.552], [-5.876, 9.356, 17.25], [-0.423, 4.136, 21.748], [1.374, 5.178, 19.155], [-0.427, 4.126, 19.512], [1.377, 5.174, 21.28], [-0.426, 6.211, 23.552], [-0.392, 6.236, 17.255], [-2.227, 7.256, 21.754], [-0.426, 8.292, 19.171], [-2.224, 7.257, 19.537], [-0.426, 8.296, 21.294], [-2.232, 9.336, 23.553], [-2.299, 9.354, 17.207], [-0.036, 0.005, 14.694], [-3.216, 0.004, 14.698], [-6.383, 0.004, 14.7], [-9.472, 0.001, 14.715], [0.072, 3.121, 14.7], [-3.09, 3.122, 14.698], [-6.272, 3.124, 14.693], [-9.46, 3.124, 14.694], [-1.574, 4.682, 13.288], [-4.73, 4.681, 13.288], [-7.885, -1.564, 13.283], [-11.033, -1.565, 13.28], [-1.574, 1.56, 13.287], [-4.73, 1.56, 13.288], [-7.885, 1.563, 13.283], [-11.033, 1.564, 13.28], [-3.153, 3.121, 11.598], [-6.306, 3.121, 11.598], [-9.46, 3.121, 11.598], [0.0, 6.242, 11.598], [-3.153, 0.0, 11.598], [-6.306, 0.0, 11.598], [-9.46, 0.0, 11.598], [0.0, 3.121, 11.598], [-4.73, 1.56, 10.087], [-7.883, 1.56, 10.087], [-11.036, 1.56, 10.087], [-1.577, 4.681, 10.087], [-4.73, 4.681, 10.087], [-7.883, -1.56, 10.087], [-11.036, -1.56, 10.087], [-1.577, 1.56, 10.087], [-6.306, 0.0, 8.4], [-9.46, 0.0, 8.4], [0.0, 3.121, 8.4], [-3.153, 3.121, 8.4], [-6.306, 3.121, 8.4], [-9.46, 3.121, 8.4], [0.0, 0.0, 8.4], [-3.153, 0.0, 8.4], [-7.883, -1.56, 7.0], [-11.036, -1.56, 7.0], [-1.577, 1.56, 7.0], [-4.73, 1.56, 7.0], [-7.883, 1.56, 7.0], [-11.036, 1.56, 7.0], [-1.577, 4.681, 7.0], [-4.73, 4.681, 7.0]]}, "structure_after_dft": {"cell_A": [[0.0, 6.242, 0.0], [-12.613, -3.121, 0.0], [0.0, 0.0, 30.553]], "symbols": ["Zr", "Zr", "N", "N", "Cl", "Cl", "Zr", "Zr", "N", "N", "Cl", "Cl", "Zr", "Zr", "N", "N", "Cl", "Cl", "Zr", "Zr", "N", "N", "Cl", "Cl", "Zr", "Zr", "N", "N", "Cl", "Cl", "Zr", "Zr", "N", "N", "Cl", "Cl", "Zr", "Zr", "N", "N", "Cl", "Cl", "W", "W", "W", "W", "W", "W", "W", "W", "W", "W", "W", "W", "W", "W", "W", "W", "W", "W", "W", "W", "W", "W", "W", "W", "W", "W", "W", "W", "W", "W", "W", "W", "W", "W", "W", "W", "W", "W", "W", "W", "W", "W", "W", "W", "W", "W", "W", "W"], "positions_A": [[-11.037, 4.124, 21.738], [-9.232, 5.16, 19.19], [-11.037, 4.133, 19.533], [-9.235, 5.169, 21.301], [-11.036, 6.209, 23.54], [-11.038, 6.284, 17.111], [-7.431, 4.126, 21.738], [-5.635, 5.168, 19.173], [-7.435, 4.132, 19.539], [-5.632, 5.169, 21.298], [-7.435, 6.209, 23.543], [-7.376, 6.244, 17.162], [-9.233, 7.25, 21.729], [-7.422, 8.289, 19.167], [-9.231, 7.242, 19.508], [-7.43, 8.286, 21.293], [-9.236, 9.325, 23.541], [-9.234, 9.354, 17.24], [-3.831, 4.128, 21.735], [-2.035, 5.168, 19.167], [-3.84, 4.129, 19.529], [-2.028, 5.165, 21.293], [-3.828, 6.207, 23.544], [-3.782, 6.224, 17.213], [-5.63, 7.249, 21.735], [-3.822, 8.289, 19.174], [-5.622, 7.25, 19.529], [-3.826, 8.291, 21.299], [-5.632, 9.328, 23.544], [-5.678, 9.344, 17.212], [-0.228, 4.129, 21.73], [1.578, 5.168, 19.168], [-0.231, 4.122, 19.509], [1.577, 5.163, 21.29], [-0.223, 6.204, 23.541], [-0.226, 6.233, 17.24], [-2.03, 7.247, 21.738], [-0.224, 8.281, 19.19], [-2.026, 7.253, 19.539], [-0.223, 8.29, 21.301], [-2.024, 9.33, 23.543], [-2.082, 9.365, 17.161], [-0.104, -0.001, 14.713], [-3.272, -0.011, 14.692], [-6.48, 0.009, 14.72], [-9.712, -0.011, 14.755], [0.245, 3.124, 14.757], [-2.976, 3.131, 14.72], [-6.189, 3.109, 14.691], [-9.353, 3.132, 14.712], [-1.583, 4.693, 13.259], [-4.731, 4.678, 13.259], [-7.874, -1.571, 13.26], [-11.037, -1.598, 13.236], [-1.584, 1.548, 13.263], [-4.729, 1.558, 13.261], [-7.877, 1.572, 13.262], [-11.036, 1.599, 13.239], [-3.153, 3.121, 11.614], [-6.306, 3.121, 11.614], [-9.46, 3.121, 11.614], [0.0, 6.242, 11.614], [-3.153, 0.0, 11.614], [-6.306, 0.0, 11.614], [-9.46, 0.0, 11.614], [0.0, 3.121, 11.614], [-4.73, 1.56, 10.072], [-7.883, 1.56, 10.072], [-11.036, 1.56, 10.072], [-1.577, 4.681, 10.072], [-4.73, 4.681, 10.072], [-7.883, -1.56, 10.072], [-11.036, -1.56, 10.072], [-1.577, 1.56, 10.072], [-6.306, 0.0, 8.432], [-9.46, 0.0, 8.432], [0.0, 3.121, 8.432], [-3.153, 3.121, 8.432], [-6.306, 3.121, 8.432], [-9.46, 3.121, 8.432], [0.0, 0.0, 8.432], [-3.153, 0.0, 8.432], [-7.883, -1.56, 7.02], [-11.036, -1.56, 7.02], [-1.577, 1.56, 7.02], [-4.73, 1.56, 7.02], [-7.883, 1.56, 7.02], [-11.036, 1.56, 7.02], [-1.577, 4.681, 7.02], [-4.73, 4.681, 7.02]]}}, {"contact_thickness": "7 planes", "contact_strains": [-0.0025, -0.0128], "area_A2": 78.73, "weight": 0.5, "values": {"electron_barrier_eV": -0.204, "hole_barrier_eV": 3.085, "work_function_of_slab_underside_eV": 4.215, "vacuum_level_change_on_adding_sheet_eV": 0.256, "rigid_work_of_separation_J_per_m2": 1.249, "spacing_between_outer_planes_A": 2.467}, "largest_force_eV_per_A": 0.035, "structure_from_learned_potential": {"cell_A": [[0.0, 6.242, 0.0], [-12.613, -3.121, 0.0], [0.0, 0.0, 32.15]], "symbols": ["Zr", "Zr", "N", "N", "Cl", "Cl", "Zr", "Zr", "N", "N", "Cl", "Cl", "Zr", "Zr", "N", "N", "Cl", "Cl", "Zr", "Zr", "N", "N", "Cl", "Cl", "Zr", "Zr", "N", "N", "Cl", "Cl", "Zr", "Zr", "N", "N", "Cl", "Cl", "Zr", "Zr", "N", "N", "Cl", "Cl", "W", "W", "W", "W", "W", "W", "W", "W", "W", "W", "W", "W", "W", "W", "W", "W", "W", "W", "W", "W", "W", "W", "W", "W", "W", "W", "W", "W", "W", "W", "W", "W", "W", "W", "W", "W", "W", "W", "W", "W", "W", "W", "W", "W", "W", "W", "W", "W", "W", "W", "W", "W", "W", "W", "W", "W"], "positions_A": [[-11.237, 4.135, 23.352], [-9.437, 5.165, 20.772], [-11.238, 4.143, 21.134], [-9.436, 5.172, 22.893], [-11.241, 6.218, 25.149], [-11.247, 6.253, 18.688], [-7.633, 4.135, 23.353], [-5.836, 5.171, 20.768], [-7.636, 4.141, 21.135], [-5.834, 5.175, 22.892], [-7.64, 6.218, 25.15], [-7.618, 6.252, 18.704], [-9.435, 7.254, 23.344], [-7.634, 8.296, 20.754], [-9.437, 7.238, 21.103], [-7.638, 8.294, 22.879], [-9.441, 9.33, 25.149], [-9.44, 9.353, 18.868], [-4.029, 4.135, 23.351], [-2.234, 5.174, 20.761], [-4.037, 4.135, 21.133], [-2.226, 5.172, 22.886], [-4.033, 6.214, 25.15], [-3.967, 6.232, 18.812], [-5.833, 7.256, 23.346], [-4.027, 8.295, 20.763], [-5.832, 7.248, 21.113], [-4.033, 8.294, 22.888], [-5.84, 9.332, 25.15], [-5.878, 9.354, 18.847], [-0.424, 4.135, 23.345], [1.374, 5.176, 20.752], [-0.427, 4.124, 21.109], [1.377, 5.173, 22.878], [-0.427, 6.211, 25.15], [-0.391, 6.234, 18.852], [-2.228, 7.256, 23.351], [-0.427, 8.29, 20.769], [-2.224, 7.256, 21.134], [-0.427, 8.295, 22.892], [-2.232, 9.336, 25.15], [-2.301, 9.352, 18.804], [-0.04, 0.005, 16.295], [-3.222, 0.005, 16.3], [-6.39, 0.004, 16.302], [-9.474, 0.002, 16.318], [0.08, 3.121, 16.302], [-3.084, 3.122, 16.299], [-6.267, 3.124, 16.294], [-9.46, 3.124, 16.295], [-1.574, 4.683, 14.872], [-4.731, 4.682, 14.872], [-7.884, -1.564, 14.866], [-11.033, -1.565, 14.864], [-1.574, 1.56, 14.872], [-4.73, 1.562, 14.872], [-7.884, 1.564, 14.866], [-11.033, 1.565, 14.864], [-3.153, 3.121, 13.216], [-6.306, 3.121, 13.216], [-9.46, 3.121, 13.216], [0.0, 6.242, 13.216], [-3.153, 0.0, 13.216], [-6.306, 0.0, 13.216], [-9.46, 0.0, 13.216], [0.0, 3.121, 13.216], [-4.73, 1.56, 11.647], [-7.883, 1.56, 11.647], [-11.036, 1.56, 11.647], [-1.577, 4.681, 11.647], [-4.73, 4.681, 11.647], [-7.883, -1.56, 11.647], [-11.036, -1.56, 11.647], [-1.577, 1.56, 11.647], [-6.306, 0.0, 10.071], [-9.46, 0.0, 10.071], [0.0, 3.121, 10.071], [-3.153, 3.121, 10.071], [-6.306, 3.121, 10.071], [-9.46, 3.121, 10.071], [0.0, 0.0, 10.071], [-3.153, 0.0, 10.071], [-7.883, -1.56, 8.421], [-11.036, -1.56, 8.421], [-1.577, 1.56, 8.421], [-4.73, 1.56, 8.421], [-7.883, 1.56, 8.421], [-11.036, 1.56, 8.421], [-1.577, 4.681, 8.421], [-4.73, 4.681, 8.421], [-9.46, 3.121, 7.0], [0.0, 6.242, 7.0], [-3.153, 0.0, 7.0], [-6.306, 0.0, 7.0], [-9.46, 0.0, 7.0], [0.0, 3.121, 7.0], [-3.153, 3.121, 7.0], [-6.306, 3.121, 7.0]]}, "structure_after_dft": {"cell_A": [[0.0, 6.242, 0.0], [-12.613, -3.121, 0.0], [0.0, 0.0, 32.15]], "symbols": ["Zr", "Zr", "N", "N", "Cl", "Cl", "Zr", "Zr", "N", "N", "Cl", "Cl", "Zr", "Zr", "N", "N", "Cl", "Cl", "Zr", "Zr", "N", "N", "Cl", "Cl", "Zr", "Zr", "N", "N", "Cl", "Cl", "Zr", "Zr", "N", "N", "Cl", "Cl", "Zr", "Zr", "N", "N", "Cl", "Cl", "W", "W", "W", "W", "W", "W", "W", "W", "W", "W", "W", "W", "W", "W", "W", "W", "W", "W", "W", "W", "W", "W", "W", "W", "W", "W", "W", "W", "W", "W", "W", "W", "W", "W", "W", "W", "W", "W", "W", "W", "W", "W", "W", "W", "W", "W", "W", "W", "W", "W", "W", "W", "W", "W", "W", "W"], "positions_A": [[-11.152, 4.12, 23.332], [-9.344, 5.155, 20.785], [-11.155, 4.131, 21.126], [-9.351, 5.167, 22.896], [-11.149, 6.205, 25.137], [-11.144, 6.278, 18.686], [-7.55, 4.12, 23.334], [-5.753, 5.164, 20.775], [-7.55, 4.126, 21.134], [-5.75, 5.164, 22.899], [-7.554, 6.205, 25.139], [-7.47, 6.255, 18.717], [-9.349, 7.246, 23.324], [-7.54, 8.28, 20.763], [-9.349, 7.234, 21.099], [-7.546, 8.281, 22.888], [-9.352, 9.321, 25.136], [-9.369, 9.355, 18.846], [-3.948, 4.123, 23.337], [-2.152, 5.161, 20.773], [-3.96, 4.121, 21.132], [-2.143, 5.16, 22.896], [-3.944, 6.201, 25.144], [-3.888, 6.22, 18.833], [-5.747, 7.243, 23.333], [-3.936, 8.284, 20.782], [-5.739, 7.247, 21.124], [-3.942, 8.284, 22.902], [-5.751, 9.322, 25.142], [-5.805, 9.356, 18.797], [-0.342, 4.123, 23.328], [1.461, 5.164, 20.764], [-0.345, 4.119, 21.105], [1.461, 5.158, 22.885], [-0.335, 6.2, 25.138], [-0.341, 6.235, 18.816], [-2.142, 7.242, 23.338], [-0.341, 8.279, 20.785], [-2.137, 7.244, 21.14], [-0.336, 8.286, 22.898], [-2.138, 9.324, 25.143], [-2.212, 9.351, 18.78], [-0.109, -0.006, 16.292], [-3.397, -0.014, 16.317], [-6.152, 0.015, 16.316], [-9.673, -0.011, 16.33], [0.232, 3.136, 16.312], [-2.994, 3.124, 16.305], [-6.506, 3.106, 16.32], [-9.231, 3.136, 16.325], [-1.577, 4.684, 14.852], [-4.729, 4.656, 14.829], [-7.879, -1.539, 14.815], [-11.04, -1.587, 14.827], [-1.576, 1.557, 14.853], [-4.725, 1.585, 14.829], [-7.883, 1.54, 14.814], [-11.038, 1.588, 14.825], [-3.153, 3.121, 13.216], [-6.306, 3.121, 13.216], [-9.46, 3.121, 13.216], [0.0, 6.242, 13.216], [-3.153, 0.0, 13.216], [-6.306, 0.0, 13.216], [-9.46, 0.0, 13.216], [0.0, 3.121, 13.216], [-4.73, 1.56, 11.636], [-7.883, 1.56, 11.636], [-11.036, 1.56, 11.636], [-1.577, 4.681, 11.636], [-4.73, 4.681, 11.636], [-7.883, -1.56, 11.636], [-11.036, -1.56, 11.636], [-1.577, 1.56, 11.636], [-6.306, 0.0, 10.062], [-9.46, 0.0, 10.062], [0.0, 3.121, 10.062], [-3.153, 3.121, 10.062], [-6.306, 3.121, 10.062], [-9.46, 3.121, 10.062], [0.0, 0.0, 10.062], [-3.153, 0.0, 10.062], [-7.883, -1.56, 8.438], [-11.036, -1.56, 8.438], [-1.577, 1.56, 8.438], [-4.73, 1.56, 8.438], [-7.883, 1.56, 8.438], [-11.036, 1.56, 8.438], [-1.577, 4.681, 8.438], [-4.73, 4.681, 8.438], [-9.46, 3.121, 7.02], [0.0, 6.242, 7.02], [-3.153, 0.0, 7.02], [-6.306, 0.0, 7.02], [-9.46, 0.0, 7.02], [0.0, 3.121, 7.02], [-3.153, 3.121, 7.02], [-6.306, 3.121, 7.02]]}}], "notes_on_the_results": {"notes": ["in the slab's own method the sheet's conduction edge lies at −0.44 eV from the Fermi level, so with 0.1 eV of smearing electrons enter that band and hold the Fermi level there; the electron barrier uses HSE06's edge with its spin–orbit shift, which lies at +0.26 eV from that one", "the sheet is chemically bound, by over 1 J/m², so mixed states may lie in its gap, and the barriers only say where the free sheet's edges would lie"]}, "run_times": ["starting structure from the learned potential PET-MAD, 2 runs (90 to 98 atoms): 60 to 63 s each on 16 vCPUs (AMD EPYC, Intel Xeon).", "r²SCAN+rVV10 relaxation in our DFT code (90 atoms): 1,280 s on 16 vCPUs (AMD EPYC).", "r²SCAN+rVV10 single point in our DFT code, 2 runs (90 to 98 atoms): 111 to 129 s each on 60 vCPUs (AMD EPYC, Intel Xeon).", "r²SCAN+rVV10 single points on the whole and its two parts in our DFT code (90 atoms): 231 s on 16 vCPUs (AMD EPYC).", "r²SCAN+rVV10 relaxation in our DFT code (98 atoms): 782 s on 60 vCPUs (AMD EPYC).", "r²SCAN+rVV10 single points on the whole and its two parts in our DFT code (98 atoms): 122 s on 60 vCPUs (AMD EPYC)."]}